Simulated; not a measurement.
{"series": "on α-cristobalite SiO₂(101) with 4.9 single silanols per nm²: SiL₄ binds at O–H and loses L as HL, helped by one MeNH₂ from the gas, which passes the proton on", "what_changes": "the ligand L", "about": "These values are gathered from the members' own records, and the series may have further members that aren't given here. A pair of members is compared in the methods that have both. The methods disagree on it if two put it in opposite orders, each by more than any stated margin, and it's otherwise too close to tell if one is within that margin. Signs are counted likewise. A percentage is null where the mean size is within the margin. Agreement between methods doesn't show that they're right.", "quantities": [{"quantity": "the barrier from the lowest earlier minimum on the surface to the saddle, in eV", "methods_and_checks": [{"for": ["NCO"], "about": "Plane-wave PAW DFT on slabs in VASP 6.6.1, with no zero-point terms. A learned potential proposed the structures, r²SCAN+rVV10 converged them, and any other method is a single point on those. This sort of step missed our check against measurements. Against 4 measured apparent activation energies, of silanes with silica's OH and of water with Al–CH₃, with zero-point terms added, r²SCAN+rVV10 was off by 0.27 eV on average (31% of their mean size), and too low in 2. On the same structures the error was 0.26 eV (30%) in HSE06-D3(BJ), 0.28 eV (33%) in rev-vdW-DF2, 0.48 eV (56%) in RPBE. Of 5 differences over 0.3 eV between those cases, r²SCAN+rVV10 had the right sign in 3, and was off by 0.45 eV (55%) on average. One reference was measured in supercritical CO₂, and one is our slope through two measured rates. No barrier of a metal precursor, or on a nitride, was checked. As a rough test of energies, one molecule's ligand exchanges in r²SCAN+rVV10 released this share of a whole cycle's measured heat, which includes the film's condensation: 72% for Al₂O₃. These checks, and any counts of repeated searches, are from calculations in our DFT code, another code. On our DFT code's structures for 81 cases, VASP's barriers and energies differed from that code's by a mean 0.016 eV in r²SCAN+rVV10 (1.4% of their mean size), by 0.009 eV or less in HSE06-D3(BJ) and RPBE (under 1%), and by 0.031 eV in rev-vdW-DF2 (3%). In the 38 quickest of 64 cases that were repeated whole, r²SCAN+rVV10's values differed by a median 0.013 eV (1%). But three of those searches ended with another path or site, and had values up to fourfold, or 1.5 eV, apart. RPBE has no dispersion term, so can put a state that dispersion binds, as it does a large adsorbed molecule, far too high. The methods' agreement is therefore also counted without it."}, {"for": ["OEt", "OMe"], "about": "Plane-wave PAW DFT on slabs in VASP 6.6.1, with no zero-point terms. A learned potential proposed the structures, r²SCAN+rVV10 converged them, and any other method is a single point on those. This sort of step missed our check against measurements. Against 4 measured apparent activation energies, of silanes with silica's OH and of water with Al–CH₃, with zero-point terms added, r²SCAN+rVV10 was off by 0.27 eV on average (31% of their mean size), and too low in 2. On the same structures the error was 0.26 eV (30%) in HSE06-D3(BJ), 0.28 eV (33%) in rev-vdW-DF2, 0.48 eV (56%) in RPBE. Of 5 differences over 0.3 eV between those cases, r²SCAN+rVV10 had the right sign in 3, and was off by 0.45 eV (55%) on average. One reference was measured in supercritical CO₂, and one is our slope through two measured rates. No barrier of a metal precursor, or on a nitride, was checked. As a rough test of energies, one molecule's ligand exchanges in r²SCAN+rVV10 released this share of a whole cycle's measured heat, which includes the film's condensation: 72% for Al₂O₃. These checks, and any counts of repeated searches, are from calculations in our DFT code, another code. On our DFT code's structures for 81 cases, VASP's barriers and energies differed from that code's by a mean 0.016 eV in r²SCAN+rVV10 (1.4% of their mean size), by 0.009 eV or less in HSE06-D3(BJ) and RPBE (under 1%), and by 0.031 eV in rev-vdW-DF2 (3%). In the 38 quickest of 64 cases that were repeated whole, r²SCAN+rVV10's values differed by a median 0.013 eV (1%). But three of those searches ended with another path or site, and had values up to fourfold, or 1.5 eV, apart. RPBE has no dispersion term, so can put a state that dispersion binds, as it does a large adsorbed molecule, far too high. The methods' agreement is therefore also counted without it. A value “on a cluster” is a hybrid's on the slab, corrected to the named method on a cluster that is cut from it, and so isn't independent of that hybrid's."}], "members": [{"member": "NCO", "note": "Its own record lists a doubt. Its barrier is out of a deeper well, in which a bond has already changed. Its saddle is very loose, or another motion's.", "r²SCAN+rVV10": 0.59, "HSE06-D3(BJ)": 0.59, "rev-vdW-DF2": 0.59, "RPBE": 0.64}, {"member": "OEt", "r²SCAN+rVV10": 0.65, "HSE06-D3(BJ)": 0.78, "rev-vdW-DF2": 0.65, "RPBE": 1.1, "ωB97M-V on a cluster": 0.75}, {"member": "OMe", "r²SCAN+rVV10": 0.38, "HSE06-D3(BJ)": 0.53, "rev-vdW-DF2": 0.38, "RPBE": 0.62, "ωB97M-V on a cluster": 0.47}], "agreement": {"margin": 0.03, "all methods but RPBE and ωB97M-V on a cluster": {"on_each_member's_sign": {"agree": 3, "disagree": 0}, "on_each_pair's_order": {"agree": 3, "disagree": 0}}, "all methods": {"on_each_member's_sign": {"agree": 3, "disagree": 0}, "on_each_pair's_order": {"agree": 2, "disagree": 0, "too_close_to_tell": 1}}, "HSE06-D3(BJ) against r²SCAN+rVV10": {"on_each_member's_sign": {"agree": 3, "disagree": 0}, "on_each_pair's_order": {"agree": 3, "disagree": 0}, "mean_difference": 0.0933, "mean_absolute_difference_as_percent_of_the_mean_size": 17.3, "mean_absolute_difference_in_changes_between_members_as_percent_of_their_mean_size": 55.6}, "rev-vdW-DF2 against r²SCAN+rVV10": {"on_each_member's_sign": {"agree": 3, "disagree": 0}, "on_each_pair's_order": {"agree": 3, "disagree": 0}, "mean_difference": 0.0, "mean_absolute_difference_as_percent_of_the_mean_size": 0.0, "mean_absolute_difference_in_changes_between_members_as_percent_of_their_mean_size": 0.0}, "RPBE against r²SCAN+rVV10": {"on_each_member's_sign": {"agree": 3, "disagree": 0}, "on_each_pair's_order": {"agree": 2, "disagree": 0, "too_close_to_tell": 1}, "mean_difference": 0.247, "mean_absolute_difference_as_percent_of_the_mean_size": 45.7, "mean_absolute_difference_in_changes_between_members_as_percent_of_their_mean_size": 148.1}, "ωB97M-V on a cluster against r²SCAN+rVV10": {"on_each_member's_sign": {"agree": 2, "disagree": 0}, "on_each_pair's_order": {"agree": 1, "disagree": 0}, "mean_difference": 0.095, "mean_absolute_difference_as_percent_of_the_mean_size": 18.4, "mean_absolute_difference_in_changes_between_members_as_percent_of_their_mean_size": 3.7}}}, {"quantity": "the largest rise on the whole way from the reactants to the products, any desorption included, in eV", "methods_and_checks": [{"for": ["NCO"], "about": "Plane-wave PAW DFT on slabs in VASP 6.6.1, with no zero-point terms. A learned potential proposed the structures, r²SCAN+rVV10 converged them, and any other method is a single point on those. This sort of step missed our check against measurements. Against 4 measured apparent activation energies, of silanes with silica's OH and of water with Al–CH₃, with zero-point terms added, r²SCAN+rVV10 was off by 0.27 eV on average (31% of their mean size), and too low in 2. On the same structures the error was 0.26 eV (30%) in HSE06-D3(BJ), 0.28 eV (33%) in rev-vdW-DF2, 0.48 eV (56%) in RPBE. Of 5 differences over 0.3 eV between those cases, r²SCAN+rVV10 had the right sign in 3, and was off by 0.45 eV (55%) on average. One reference was measured in supercritical CO₂, and one is our slope through two measured rates. No barrier of a metal precursor, or on a nitride, was checked. As a rough test of energies, one molecule's ligand exchanges in r²SCAN+rVV10 released this share of a whole cycle's measured heat, which includes the film's condensation: 72% for Al₂O₃. These checks, and any counts of repeated searches, are from calculations in our DFT code, another code. On our DFT code's structures for 81 cases, VASP's barriers and energies differed from that code's by a mean 0.016 eV in r²SCAN+rVV10 (1.4% of their mean size), by 0.009 eV or less in HSE06-D3(BJ) and RPBE (under 1%), and by 0.031 eV in rev-vdW-DF2 (3%). In the 38 quickest of 64 cases that were repeated whole, r²SCAN+rVV10's values differed by a median 0.013 eV (1%). But three of those searches ended with another path or site, and had values up to fourfold, or 1.5 eV, apart. RPBE has no dispersion term, so can put a state that dispersion binds, as it does a large adsorbed molecule, far too high. The methods' agreement is therefore also counted without it."}, {"for": ["OEt", "OMe"], "about": "Plane-wave PAW DFT on slabs in VASP 6.6.1, with no zero-point terms. A learned potential proposed the structures, r²SCAN+rVV10 converged them, and any other method is a single point on those. This sort of step missed our check against measurements. Against 4 measured apparent activation energies, of silanes with silica's OH and of water with Al–CH₃, with zero-point terms added, r²SCAN+rVV10 was off by 0.27 eV on average (31% of their mean size), and too low in 2. On the same structures the error was 0.26 eV (30%) in HSE06-D3(BJ), 0.28 eV (33%) in rev-vdW-DF2, 0.48 eV (56%) in RPBE. Of 5 differences over 0.3 eV between those cases, r²SCAN+rVV10 had the right sign in 3, and was off by 0.45 eV (55%) on average. One reference was measured in supercritical CO₂, and one is our slope through two measured rates. No barrier of a metal precursor, or on a nitride, was checked. As a rough test of energies, one molecule's ligand exchanges in r²SCAN+rVV10 released this share of a whole cycle's measured heat, which includes the film's condensation: 72% for Al₂O₃. These checks, and any counts of repeated searches, are from calculations in our DFT code, another code. On our DFT code's structures for 81 cases, VASP's barriers and energies differed from that code's by a mean 0.016 eV in r²SCAN+rVV10 (1.4% of their mean size), by 0.009 eV or less in HSE06-D3(BJ) and RPBE (under 1%), and by 0.031 eV in rev-vdW-DF2 (3%). In the 38 quickest of 64 cases that were repeated whole, r²SCAN+rVV10's values differed by a median 0.013 eV (1%). But three of those searches ended with another path or site, and had values up to fourfold, or 1.5 eV, apart. RPBE has no dispersion term, so can put a state that dispersion binds, as it does a large adsorbed molecule, far too high. The methods' agreement is therefore also counted without it. A value “on a cluster” is a hybrid's on the slab, corrected to the named method on a cluster that is cut from it, and so isn't independent of that hybrid's."}], "members": [{"member": "NCO", "note": "Its own record lists a doubt. Its barrier is out of a deeper well, in which a bond has already changed.", "r²SCAN+rVV10": 1.48, "HSE06-D3(BJ)": 1.38, "rev-vdW-DF2": 1.34, "RPBE": 0.64}, {"member": "OEt", "r²SCAN+rVV10": 1.72, "HSE06-D3(BJ)": 1.61, "rev-vdW-DF2": 1.65, "RPBE": 1.1, "ωB97M-V on a cluster": 1.57}, {"member": "OMe", "r²SCAN+rVV10": 1.54, "HSE06-D3(BJ)": 1.48, "rev-vdW-DF2": 1.48, "RPBE": 0.62, "ωB97M-V on a cluster": 1.42}], "agreement": {"margin": 0.03, "all methods but RPBE and ωB97M-V on a cluster": {"on_each_member's_sign": {"agree": 3, "disagree": 0}, "on_each_pair's_order": {"agree": 3, "disagree": 0}}, "all methods": {"on_each_member's_sign": {"agree": 3, "disagree": 0}, "on_each_pair's_order": {"agree": 2, "disagree": 0, "too_close_to_tell": 1}}, "HSE06-D3(BJ) against r²SCAN+rVV10": {"on_each_member's_sign": {"agree": 3, "disagree": 0}, "on_each_pair's_order": {"agree": 3, "disagree": 0}, "mean_difference": -0.09, "mean_absolute_difference_as_percent_of_the_mean_size": 5.7, "mean_absolute_difference_in_changes_between_members_as_percent_of_their_mean_size": 20.8}, "rev-vdW-DF2 against r²SCAN+rVV10": {"on_each_member's_sign": {"agree": 3, "disagree": 0}, "on_each_pair's_order": {"agree": 3, "disagree": 0}, "mean_difference": -0.09, "mean_absolute_difference_as_percent_of_the_mean_size": 5.7, "mean_absolute_difference_in_changes_between_members_as_percent_of_their_mean_size": 33.3}, "RPBE against r²SCAN+rVV10": {"on_each_member's_sign": {"agree": 3, "disagree": 0}, "on_each_pair's_order": {"agree": 2, "disagree": 0, "too_close_to_tell": 1}, "mean_difference": -0.793, "mean_absolute_difference_as_percent_of_the_mean_size": 50.2, "mean_absolute_difference_in_changes_between_members_as_percent_of_their_mean_size": 125.0}, "ωB97M-V on a cluster against r²SCAN+rVV10": {"on_each_member's_sign": {"agree": 2, "disagree": 0}, "on_each_pair's_order": {"agree": 1, "disagree": 0}, "mean_difference": -0.135, "mean_absolute_difference_as_percent_of_the_mean_size": 8.3, "mean_absolute_difference_in_changes_between_members_as_percent_of_their_mean_size": 16.7}}}, {"quantity": "the saddle's energy from the gas, in eV", "methods_and_checks": [{"for": ["NCO"], "about": "Plane-wave PAW DFT on slabs in VASP 6.6.1, with no zero-point terms. A learned potential proposed the structures, r²SCAN+rVV10 converged them, and any other method is a single point on those. This sort of step missed our check against measurements. Against 4 measured apparent activation energies, of silanes with silica's OH and of water with Al–CH₃, with zero-point terms added, r²SCAN+rVV10 was off by 0.27 eV on average (31% of their mean size), and too low in 2. On the same structures the error was 0.26 eV (30%) in HSE06-D3(BJ), 0.28 eV (33%) in rev-vdW-DF2, 0.48 eV (56%) in RPBE. Of 5 differences over 0.3 eV between those cases, r²SCAN+rVV10 had the right sign in 3, and was off by 0.45 eV (55%) on average. One reference was measured in supercritical CO₂, and one is our slope through two measured rates. No barrier of a metal precursor, or on a nitride, was checked. As a rough test of energies, one molecule's ligand exchanges in r²SCAN+rVV10 released this share of a whole cycle's measured heat, which includes the film's condensation: 72% for Al₂O₃. These checks, and any counts of repeated searches, are from calculations in our DFT code, another code. On our DFT code's structures for 81 cases, VASP's barriers and energies differed from that code's by a mean 0.016 eV in r²SCAN+rVV10 (1.4% of their mean size), by 0.009 eV or less in HSE06-D3(BJ) and RPBE (under 1%), and by 0.031 eV in rev-vdW-DF2 (3%). In the 38 quickest of 64 cases that were repeated whole, r²SCAN+rVV10's values differed by a median 0.013 eV (1%). But three of those searches ended with another path or site, and had values up to fourfold, or 1.5 eV, apart. RPBE has no dispersion term, so can put a state that dispersion binds, as it does a large adsorbed molecule, far too high. The methods' agreement is therefore also counted without it."}, {"for": ["OEt", "OMe"], "about": "Plane-wave PAW DFT on slabs in VASP 6.6.1, with no zero-point terms. A learned potential proposed the structures, r²SCAN+rVV10 converged them, and any other method is a single point on those. This sort of step missed our check against measurements. Against 4 measured apparent activation energies, of silanes with silica's OH and of water with Al–CH₃, with zero-point terms added, r²SCAN+rVV10 was off by 0.27 eV on average (31% of their mean size), and too low in 2. On the same structures the error was 0.26 eV (30%) in HSE06-D3(BJ), 0.28 eV (33%) in rev-vdW-DF2, 0.48 eV (56%) in RPBE. Of 5 differences over 0.3 eV between those cases, r²SCAN+rVV10 had the right sign in 3, and was off by 0.45 eV (55%) on average. One reference was measured in supercritical CO₂, and one is our slope through two measured rates. No barrier of a metal precursor, or on a nitride, was checked. As a rough test of energies, one molecule's ligand exchanges in r²SCAN+rVV10 released this share of a whole cycle's measured heat, which includes the film's condensation: 72% for Al₂O₃. These checks, and any counts of repeated searches, are from calculations in our DFT code, another code. On our DFT code's structures for 81 cases, VASP's barriers and energies differed from that code's by a mean 0.016 eV in r²SCAN+rVV10 (1.4% of their mean size), by 0.009 eV or less in HSE06-D3(BJ) and RPBE (under 1%), and by 0.031 eV in rev-vdW-DF2 (3%). In the 38 quickest of 64 cases that were repeated whole, r²SCAN+rVV10's values differed by a median 0.013 eV (1%). But three of those searches ended with another path or site, and had values up to fourfold, or 1.5 eV, apart. RPBE has no dispersion term, so can put a state that dispersion binds, as it does a large adsorbed molecule, far too high. The methods' agreement is therefore also counted without it. A value “on a cluster” is a hybrid's on the slab, corrected to the named method on a cluster that is cut from it, and so isn't independent of that hybrid's."}], "members": [{"member": "NCO", "note": "Its own record lists a doubt. Its barrier is out of a deeper well, in which a bond has already changed.", "r²SCAN+rVV10": -1.36, "HSE06-D3(BJ)": -1.29, "rev-vdW-DF2": -1.21, "RPBE": 0.59}, {"member": "OEt", "r²SCAN+rVV10": -1.5, "HSE06-D3(BJ)": -1.38, "rev-vdW-DF2": -1.37, "RPBE": 0.83, "ωB97M-V on a cluster": -1.39}, {"member": "OMe", "r²SCAN+rVV10": -1.52, "HSE06-D3(BJ)": -1.38, "rev-vdW-DF2": -1.37, "RPBE": 0.49, "ωB97M-V on a cluster": -1.39}], "agreement": {"margin": 0.03, "all methods but RPBE and ωB97M-V on a cluster": {"on_each_member's_sign": {"agree": 3, "disagree": 0}, "on_each_pair's_order": {"agree": 2, "disagree": 0, "too_close_to_tell": 1}}, "all methods": {"on_each_member's_sign": {"agree": 0, "disagree": 3}, "on_each_pair's_order": {"agree": 1, "disagree": 1, "too_close_to_tell": 1}}, "HSE06-D3(BJ) against r²SCAN+rVV10": {"on_each_member's_sign": {"agree": 3, "disagree": 0}, "on_each_pair's_order": {"agree": 2, "disagree": 0, "too_close_to_tell": 1}, "mean_difference": 0.11, "mean_absolute_difference_as_percent_of_the_mean_size": 7.5, "mean_absolute_difference_in_changes_between_members_as_percent_of_their_mean_size": 43.8}, "rev-vdW-DF2 against r²SCAN+rVV10": {"on_each_member's_sign": {"agree": 3, "disagree": 0}, "on_each_pair's_order": {"agree": 2, "disagree": 0, "too_close_to_tell": 1}, "mean_difference": 0.143, "mean_absolute_difference_as_percent_of_the_mean_size": 9.8, "mean_absolute_difference_in_changes_between_members_as_percent_of_their_mean_size": 12.5}, "RPBE against r²SCAN+rVV10": {"on_each_member's_sign": {"agree": 0, "disagree": 3}, "on_each_pair's_order": {"agree": 1, "disagree": 1, "too_close_to_tell": 1}, "mean_difference": 2.1, "mean_absolute_difference_as_percent_of_the_mean_size": 143.6, "mean_absolute_difference_in_changes_between_members_as_percent_of_their_mean_size": 237.5}, "ωB97M-V on a cluster against r²SCAN+rVV10": {"on_each_member's_sign": {"agree": 2, "disagree": 0}, "on_each_pair's_order": {"agree": 0, "disagree": 0, "too_close_to_tell": 1}, "mean_difference": 0.12, "mean_absolute_difference_as_percent_of_the_mean_size": 7.9, "mean_absolute_difference_in_changes_between_members_as_percent_of_their_mean_size": null}}}, {"quantity": "the adsorption energy, in eV", "methods_and_checks": [{"for": ["NCO"], "about": "Plane-wave PAW DFT on slabs in VASP 6.6.1, with no zero-point terms. A learned potential proposed the structures, r²SCAN+rVV10 converged them, and any other method is a single point on those. This sort of step missed our check against measurements. Against 4 measured apparent activation energies, of silanes with silica's OH and of water with Al–CH₃, with zero-point terms added, r²SCAN+rVV10 was off by 0.27 eV on average (31% of their mean size), and too low in 2. On the same structures the error was 0.26 eV (30%) in HSE06-D3(BJ), 0.28 eV (33%) in rev-vdW-DF2, 0.48 eV (56%) in RPBE. Of 5 differences over 0.3 eV between those cases, r²SCAN+rVV10 had the right sign in 3, and was off by 0.45 eV (55%) on average. One reference was measured in supercritical CO₂, and one is our slope through two measured rates. No barrier of a metal precursor, or on a nitride, was checked. As a rough test of energies, one molecule's ligand exchanges in r²SCAN+rVV10 released this share of a whole cycle's measured heat, which includes the film's condensation: 72% for Al₂O₃. These checks, and any counts of repeated searches, are from calculations in our DFT code, another code. On our DFT code's structures for 81 cases, VASP's barriers and energies differed from that code's by a mean 0.016 eV in r²SCAN+rVV10 (1.4% of their mean size), by 0.009 eV or less in HSE06-D3(BJ) and RPBE (under 1%), and by 0.031 eV in rev-vdW-DF2 (3%). In the 38 quickest of 64 cases that were repeated whole, r²SCAN+rVV10's values differed by a median 0.013 eV (1%). But three of those searches ended with another path or site, and had values up to fourfold, or 1.5 eV, apart. RPBE has no dispersion term, so can put a state that dispersion binds, as it does a large adsorbed molecule, far too high. The methods' agreement is therefore also counted without it."}, {"for": ["OEt", "OMe"], "about": "Plane-wave PAW DFT on slabs in VASP 6.6.1, with no zero-point terms. A learned potential proposed the structures, r²SCAN+rVV10 converged them, and any other method is a single point on those. This sort of step missed our check against measurements. Against 4 measured apparent activation energies, of silanes with silica's OH and of water with Al–CH₃, with zero-point terms added, r²SCAN+rVV10 was off by 0.27 eV on average (31% of their mean size), and too low in 2. On the same structures the error was 0.26 eV (30%) in HSE06-D3(BJ), 0.28 eV (33%) in rev-vdW-DF2, 0.48 eV (56%) in RPBE. Of 5 differences over 0.3 eV between those cases, r²SCAN+rVV10 had the right sign in 3, and was off by 0.45 eV (55%) on average. One reference was measured in supercritical CO₂, and one is our slope through two measured rates. No barrier of a metal precursor, or on a nitride, was checked. As a rough test of energies, one molecule's ligand exchanges in r²SCAN+rVV10 released this share of a whole cycle's measured heat, which includes the film's condensation: 72% for Al₂O₃. These checks, and any counts of repeated searches, are from calculations in our DFT code, another code. On our DFT code's structures for 81 cases, VASP's barriers and energies differed from that code's by a mean 0.016 eV in r²SCAN+rVV10 (1.4% of their mean size), by 0.009 eV or less in HSE06-D3(BJ) and RPBE (under 1%), and by 0.031 eV in rev-vdW-DF2 (3%). In the 38 quickest of 64 cases that were repeated whole, r²SCAN+rVV10's values differed by a median 0.013 eV (1%). But three of those searches ended with another path or site, and had values up to fourfold, or 1.5 eV, apart. RPBE has no dispersion term, so can put a state that dispersion binds, as it does a large adsorbed molecule, far too high. The methods' agreement is therefore also counted without it. A value “on a cluster” is a hybrid's on the slab, corrected to the named method on a cluster that is cut from it, and so isn't independent of that hybrid's."}], "members": [{"member": "NCO", "note": "Its own record lists a doubt. Its barrier is out of a deeper well, in which a bond has already changed.", "r²SCAN+rVV10": -1.77, "HSE06-D3(BJ)": -1.82, "rev-vdW-DF2": -1.59, "RPBE": -0.05}, {"member": "OEt", "r²SCAN+rVV10": -2.14, "HSE06-D3(BJ)": -2.17, "rev-vdW-DF2": -2.02, "RPBE": -0.27, "ωB97M-V on a cluster": -2.14}, {"member": "OMe", "r²SCAN+rVV10": -1.9, "HSE06-D3(BJ)": -1.91, "rev-vdW-DF2": -1.76, "RPBE": -0.13, "ωB97M-V on a cluster": -1.86}], "agreement": {"margin": 0.03, "all methods but RPBE and ωB97M-V on a cluster": {"on_each_member's_sign": {"agree": 3, "disagree": 0}, "on_each_pair's_order": {"agree": 3, "disagree": 0}}, "all methods": {"on_each_member's_sign": {"agree": 3, "disagree": 0}, "on_each_pair's_order": {"agree": 3, "disagree": 0}}, "HSE06-D3(BJ) against r²SCAN+rVV10": {"on_each_member's_sign": {"agree": 3, "disagree": 0}, "on_each_pair's_order": {"agree": 3, "disagree": 0}, "mean_difference": -0.03, "mean_absolute_difference_as_percent_of_the_mean_size": 1.5, "mean_absolute_difference_in_changes_between_members_as_percent_of_their_mean_size": 10.8}, "rev-vdW-DF2 against r²SCAN+rVV10": {"on_each_member's_sign": {"agree": 3, "disagree": 0}, "on_each_pair's_order": {"agree": 3, "disagree": 0}, "mean_difference": 0.147, "mean_absolute_difference_as_percent_of_the_mean_size": 7.6, "mean_absolute_difference_in_changes_between_members_as_percent_of_their_mean_size": 16.2}, "RPBE against r²SCAN+rVV10": {"on_each_member's_sign": {"agree": 3, "disagree": 0}, "on_each_pair's_order": {"agree": 3, "disagree": 0}, "mean_difference": 1.79, "mean_absolute_difference_as_percent_of_the_mean_size": 92.3, "mean_absolute_difference_in_changes_between_members_as_percent_of_their_mean_size": 40.5}, "ωB97M-V on a cluster against r²SCAN+rVV10": {"on_each_member's_sign": {"agree": 2, "disagree": 0}, "on_each_pair's_order": {"agree": 1, "disagree": 0}, "mean_difference": 0.02, "mean_absolute_difference_as_percent_of_the_mean_size": 1.0, "mean_absolute_difference_in_changes_between_members_as_percent_of_their_mean_size": 16.7}}}, {"quantity": "the reaction energy, in eV", "methods_and_checks": [{"for": ["NCO"], "about": "Plane-wave PAW DFT on slabs in VASP 6.6.1, with no zero-point terms. A learned potential proposed the structures, r²SCAN+rVV10 converged them, and any other method is a single point on those. This sort of step missed our check against measurements. Against 4 measured apparent activation energies, of silanes with silica's OH and of water with Al–CH₃, with zero-point terms added, r²SCAN+rVV10 was off by 0.27 eV on average (31% of their mean size), and too low in 2. On the same structures the error was 0.26 eV (30%) in HSE06-D3(BJ), 0.28 eV (33%) in rev-vdW-DF2, 0.48 eV (56%) in RPBE. Of 5 differences over 0.3 eV between those cases, r²SCAN+rVV10 had the right sign in 3, and was off by 0.45 eV (55%) on average. One reference was measured in supercritical CO₂, and one is our slope through two measured rates. No barrier of a metal precursor, or on a nitride, was checked. As a rough test of energies, one molecule's ligand exchanges in r²SCAN+rVV10 released this share of a whole cycle's measured heat, which includes the film's condensation: 72% for Al₂O₃. These checks, and any counts of repeated searches, are from calculations in our DFT code, another code. On our DFT code's structures for 81 cases, VASP's barriers and energies differed from that code's by a mean 0.016 eV in r²SCAN+rVV10 (1.4% of their mean size), by 0.009 eV or less in HSE06-D3(BJ) and RPBE (under 1%), and by 0.031 eV in rev-vdW-DF2 (3%). In the 38 quickest of 64 cases that were repeated whole, r²SCAN+rVV10's values differed by a median 0.013 eV (1%). But three of those searches ended with another path or site, and had values up to fourfold, or 1.5 eV, apart. RPBE has no dispersion term, so can put a state that dispersion binds, as it does a large adsorbed molecule, far too high. The methods' agreement is therefore also counted without it."}, {"for": ["OEt", "OMe"], "about": "Plane-wave PAW DFT on slabs in VASP 6.6.1, with no zero-point terms. A learned potential proposed the structures, r²SCAN+rVV10 converged them, and any other method is a single point on those. This sort of step missed our check against measurements. Against 4 measured apparent activation energies, of silanes with silica's OH and of water with Al–CH₃, with zero-point terms added, r²SCAN+rVV10 was off by 0.27 eV on average (31% of their mean size), and too low in 2. On the same structures the error was 0.26 eV (30%) in HSE06-D3(BJ), 0.28 eV (33%) in rev-vdW-DF2, 0.48 eV (56%) in RPBE. Of 5 differences over 0.3 eV between those cases, r²SCAN+rVV10 had the right sign in 3, and was off by 0.45 eV (55%) on average. One reference was measured in supercritical CO₂, and one is our slope through two measured rates. No barrier of a metal precursor, or on a nitride, was checked. As a rough test of energies, one molecule's ligand exchanges in r²SCAN+rVV10 released this share of a whole cycle's measured heat, which includes the film's condensation: 72% for Al₂O₃. These checks, and any counts of repeated searches, are from calculations in our DFT code, another code. On our DFT code's structures for 81 cases, VASP's barriers and energies differed from that code's by a mean 0.016 eV in r²SCAN+rVV10 (1.4% of their mean size), by 0.009 eV or less in HSE06-D3(BJ) and RPBE (under 1%), and by 0.031 eV in rev-vdW-DF2 (3%). In the 38 quickest of 64 cases that were repeated whole, r²SCAN+rVV10's values differed by a median 0.013 eV (1%). But three of those searches ended with another path or site, and had values up to fourfold, or 1.5 eV, apart. RPBE has no dispersion term, so can put a state that dispersion binds, as it does a large adsorbed molecule, far too high. The methods' agreement is therefore also counted without it. A value “on a cluster” is a hybrid's on the slab, corrected to the named method on a cluster that is cut from it, and so isn't independent of that hybrid's."}], "members": [{"member": "NCO", "note": "Its own record lists a doubt. In RPBE another of its products lies lower. Its barrier is out of a deeper well, in which a bond has already changed.", "r²SCAN+rVV10": -0.88, "HSE06-D3(BJ)": -0.96, "rev-vdW-DF2": -0.76, "RPBE": -0.14}, {"member": "OEt", "r²SCAN+rVV10": -1.08, "HSE06-D3(BJ)": -1.19, "rev-vdW-DF2": -1.0, "RPBE": -0.15}, {"member": "OMe", "r²SCAN+rVV10": -0.86, "HSE06-D3(BJ)": -0.98, "rev-vdW-DF2": -0.8, "RPBE": -0.21}], "agreement": {"margin": 0.03, "all methods but RPBE": {"on_each_member's_sign": {"agree": 3, "disagree": 0}, "on_each_pair's_order": {"agree": 2, "disagree": 0, "too_close_to_tell": 1}}, "all methods": {"on_each_member's_sign": {"agree": 3, "disagree": 0}, "on_each_pair's_order": {"agree": 0, "disagree": 1, "too_close_to_tell": 2}}, "HSE06-D3(BJ) against r²SCAN+rVV10": {"on_each_member's_sign": {"agree": 3, "disagree": 0}, "on_each_pair's_order": {"agree": 2, "disagree": 0, "too_close_to_tell": 1}, "mean_difference": -0.103, "mean_absolute_difference_as_percent_of_the_mean_size": 11.0, "mean_absolute_difference_in_changes_between_members_as_percent_of_their_mean_size": 18.2}, "rev-vdW-DF2 against r²SCAN+rVV10": {"on_each_member's_sign": {"agree": 3, "disagree": 0}, "on_each_pair's_order": {"agree": 2, "disagree": 0, "too_close_to_tell": 1}, "mean_difference": 0.0867, "mean_absolute_difference_as_percent_of_the_mean_size": 9.2, "mean_absolute_difference_in_changes_between_members_as_percent_of_their_mean_size": 27.3}, "RPBE against r²SCAN+rVV10": {"on_each_member's_sign": {"agree": 3, "disagree": 0}, "on_each_pair's_order": {"agree": 0, "disagree": 1, "too_close_to_tell": 2}, "mean_difference": 0.773, "mean_absolute_difference_as_percent_of_the_mean_size": 82.3, "mean_absolute_difference_in_changes_between_members_as_percent_of_their_mean_size": 127.3}}}]}